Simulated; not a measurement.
{"formula": "Y3FeGe3", "space_group": "C2/m", "property": "altermagnetism and spin splitting", "method": {"name": "r²SCAN", "program": "dft", "known_error": "Its classing of a given order agreed with a second analysis for all 137 antiferromagnets in our tests, so it is as sure as the calculated order and structure."}, "notes": ["In the calculated order, spins are opposed in half of the Fe–Fe pairs at 3.26 Å and in all at 4.23 Å. The real crystal's pattern can be another.", "The remaining notes are on the crystal's structure and ground state.", "r²SCAN puts the magnetic metals Cr, Fe and Co too low in energy beside many of their compounds, so one that has been made can seem unstable, most of all where that element is among its competing phases.", "r²SCAN can give a metal moments that are too large, or that the real one lacks, and can choose the wrong order."], "caution": "The crystal's structure or ground state is in some doubt; see the notes after the results.", "values": {"is_altermagnet": false, "largest_spin_moment_within_a_sphere_μB": 2.59}, "structure": {"cell": {"a": 10.733, "b": 4.234, "c": 13.891, "beta": 110.6}, "sites": [["Y", "4i", 0.025, 0, 0.3795], ["Y", "4i", 0.0978, 0, 0.9206], ["Y", "4i", 0.2455, 0, 0.2275], ["Fe", "4i", 0.2581, 0, 0.5913], ["Ge", "4i", 0.358, 0, 0.4536], ["Ge", "4i", 0.3744, 0, 0.9244], ["Ge", "4i", 0.4555, 0, 0.7607]], "relaxed_in": "r²SCAN", "starting_structure": "a calculated one from the Alexandria database"}, "ground_state": {"method": "r²SCAN", "program": "dft", "energy_above_hull_meV_per_atom": 38, "magnetic_order": "antiferromagnetic"}, "notes_on_the_results": {"notes": ["It isn't an altermagnet, since a translation takes one spin's atoms to the other's, which makes the two spins' bands the same at every k-point. None of the orders that were searched is one.", "The remaining notes are on the crystal's structure and ground state.", "In its magnetic order, a distortion shifts atoms by up to 0.03 Å, which is averaged out in the structure that is given."]}}